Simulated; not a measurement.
{"layers_of": "CHC", "formula": "C2H", "series": "Only the coverage changes.", "face": "ScSi(010)", "about": "Part of a network of reactions for the thermal atomic layer deposition of ScSi on itself. The slab was cut from the crystal at rev-vdW-DF2's lattice (a = 3.975, b = 9.870, c = 3.658 Å), and is 7.6 Å thick, with its lowest 50% of atoms held and Sc and Si outermost. In rev-vdW-DF2 it had the lowest surface energy of 26 endings of 9 low-index faces that aren't polar, each in its smallest cell, at chemical potentials midway between those of the film's equilibria with its two neighbouring solids. In rev-vdW-DF2's tests of this slab with Cl, CO and an adatom, a finer k-mesh than the energies' moved an energy of adsorption by up to 0.01 eV (0.6%), a wider cell (where the site was the same) by 0.007 eV (0.3%), and more held layers by 0.02 eV (1.1%), where the percentages are of those energies' mean size. Its low work function can bring the program's warning of density in the vacuum, but 7.5 Å more vacuum moved the energies of HN(CH₃)₂, CH₃ and Br by at most 0.001 eV (0.1% of their binding).", "method": "Plane-wave PAW DFT in our DFT code. rev-vdW-DF2 made the structures and vibrations, from starts that learned potentials proposed, and r²SCAN+rVV10, optB88-vdW and RPBE are single points on those structures. optB88-vdW is close kin to rev-vdW-DF2, so their agreement shows little. RPBE has no dispersion, so it binds large fragments too weakly, to the slab and to each other. A star marks what is adsorbed. Energies are electronic, with no zero-point energy unless they say so. PET-MAD ran with D3 dispersion. The slab is Sc32Si32, with its lowest 32 atoms held, in a cell of 1.16 nm² by 27.5 Å, with a dipole correction. Its k-mesh is 2×2 shifted for structures and 3×3 for energies, which are extrapolated from a Gaussian smearing of 0.2 eV. Each energy had a search for lower electronic states. rev-vdW-DF2's also tested for a magnet, and the other methods have spin only where it found one. Each layer is the lowest that was found with every copy whole and touching the slab, and with no atom of the slab over about 1.8 Å from its site. It has to repeat with the cell, so an order that doesn't fit is missed. Copies may not come within bonding distance, of about 1.25 single bonds, except by metal, Si or B atoms, or as bare P. Nothing here tests a layer against breaking up, or against a compound of the film.", "known_errors": ["Against 9 binding energies of H, O and small molecules on Ru, Rh and Ir, derived from measurements, the mean absolute error was 0.33 eV (29% of the mean size) in rev-vdW-DF2, 0.49 (43%) in r²SCAN+rVV10, 0.33 (29%) in optB88-vdW and 0.29 (25%) in RPBE. In rev-vdW-DF2, all of them were too strong. RPBE's error is mostly that of NH₃ and two alkanes, which it binds too weakly or not at all. In rev-vdW-DF2, 7 differences between them of over 0.2 eV (0.61 on average) were 25% off, and 100% had the right sign. So rev-vdW-DF2 missed our pass mark (0.2 eV and 25%, with differences under 50% off and 85% right in sign). Trends between faces are barely tested. No measured case had a halogen, a precursor or a large ligand, or was on Mo or a compound.", "Against the 7 densest layers seen in vacuum on Ru and Rh, the mean absolute error was 0.10 of a layer (17% of the mean size) in rev-vdW-DF2, 0.14 (23%) in r²SCAN+rVV10, 0.10 (17%) in optB88-vdW and 0.08 (14%) in RPBE. Ours end where one more molecule binds by under 30 kT, partly at assumed temperatures, and Cl's and Br's were 56% and 31% too dense in rev-vdW-DF2, though slow sticking may limit the measured ones. Against 2 measured falls of binding with coverage on Ru, the mean absolute error was 0.18 eV (41% of the mean size) in rev-vdW-DF2, 0.15 (34%) in r²SCAN+rVV10, 0.18 (40%) in optB88-vdW and 0.07 (16%) in RPBE. So rev-vdW-DF2 met our pass mark (20% in the layers, and 0.2 eV and 50% in the falls). No measured case was of a large ligand, or on Mo or a compound.", "For 42 random fragments and faces, a search twice as long from another seed differed by 0.010 eV a copy on average over 216 counts (4% of their mean change with coverage), and 0.24 at worst, where no atom of the slab had moved by over 0.8 Å. Where one had, it was 0.037 eV a copy on average over 69 counts (11% of their mean change with coverage), and 0.23 at worst.", "In 54 random cases with no spin in the narrower cells, VASP's r²SCAN+rVV10 gave the changes in a copy's mean energy with coverage within 0.011 eV of this program's on average (2.4% of their mean size), and 0.05 eV at worst."], "search": "At each count the learned potential PET-MAD began 80 to 112 relaxations, of ordered and random arrangements and of changes to the lowest. Another learned potential also ranked the lowest, with short anneals. DFT relaxed up to 4 of each count, and a lower one may exist.", "reaction": "2 CH4(g) → CHC* + 3.5 H2(g)", "how_to_read": "A further copy's energy is the mean for those added since the row before. Structures have z from the clean slab's highest atom. Distances between copies leave out H. Only the last listed copy vibrates, with everything else still, and it needn't be a typical one.", "clean_face_in_rev-vdW-DF2": {"sides_Å": [[10.8, 0.0], [-0.9, 10.77]], "repeats_of_its_smallest_cell": 8, "work_function_eV": 2.93, "highest_atoms_Å": "Si 6.81 7.40 -2.08; Si 1.41 7.40 -2.08; Si 4.34 4.71 -2.08; Si 7.26 2.02 -2.08; Si 9.74 4.71 -2.08; Si 1.86 2.02 -2.08; Si 3.89 10.10 -2.08; Si 9.29 10.10 -2.08; Si 5.58 6.06 -0.42; Si 0.17 6.06 -0.42; Si 3.10 3.37 -0.42; Si 6.02 0.67 -0.42; Si 8.50 3.37 -0.42; Si 0.62 0.67 -0.42; Si 2.65 8.75 -0.42; Si 8.05 8.75 -0.42; Sc 8.28 6.06 0.00; Sc 2.87 6.06 0.00; Sc 5.80 3.37 0.00; Sc 8.72 0.67 0.00; Sc 0.40 3.37 0.00; Sc 3.32 0.67 0.00; Sc 5.35 8.75 0.00; Sc -0.05 8.75 0.00"}, "layers": [{"copies": 1, "per_nm²": 0.9, "each_further_copy_eV": {"rev-vdW-DF2": 2.98, "r²SCAN+rVV10": 3.29, "optB88-vdW": 2.87, "RPBE": 3.53, "range": "0.66 eV, 21% of their mean size (0.42 eV without RPBE)", "signs": "agree"}, "in_rev-vdW-DF2": {"copies_by_their_bonds": {"C to 2 Sc; C to 3 Sc and 1 Si": 1}, "bonds_to_the_slab_Å": {"C–Sc": "2.29 to 2.79", "C–Si": "1.92"}, "mean_bader_charge_e": -1.96, "work_function_eV": 3.23, "largest_move_of_a_slab_atom_Å": 0.47, "the_last_copy's_wavenumbers_cm-1": "148 204 288 376 466 599 989 1178 2901", "structure_Å": "C 3.15 3.69 1.01; C 3.72 2.61 1.68; H 3.87 2.67 2.77"}}, {"copies": 2, "per_nm²": 1.7, "each_further_copy_eV": {"rev-vdW-DF2": 2.86, "r²SCAN+rVV10": 3.19, "optB88-vdW": 2.76, "RPBE": 3.46, "range": "0.70 eV, 23% of their mean size (0.43 eV without RPBE)", "signs": "agree"}, "mean_of_all_copies_eV": {"rev-vdW-DF2": 2.92, "r²SCAN+rVV10": 3.24, "optB88-vdW": 2.82, "RPBE": 3.5}, "in_rev-vdW-DF2": {"copies_by_their_bonds": {"C to 2 Sc; C to 4 Sc and 1 Si": 2}, "bonds_to_the_slab_Å": {"C–Sc": "2.29 to 2.75", "C–Si": "1.90"}, "to_the_nearest_other_copy_Å": "6.78", "mean_bader_charge_e": -2.0, "work_function_eV": 3.47, "largest_move_of_a_slab_atom_Å": 0.48, "the_last_copy's_wavenumbers_cm-1": "128 203 247 387 485 527 942 1164 2946", "structure_Å": "C 3.05 3.57 0.99; C 3.83 2.63 1.69; H 3.93 2.67 2.79; C 7.85 8.78 0.99; C 8.84 8.08 1.69; H 8.82 7.98 2.79"}}, {"copies": 3, "per_nm²": 2.6, "each_further_copy_eV": {"rev-vdW-DF2": 3.42, "r²SCAN+rVV10": 3.74, "optB88-vdW": 3.24, "RPBE": 3.82, "range": "0.58 eV, 16% of their mean size (0.50 eV without RPBE)", "signs": "agree"}, "mean_of_all_copies_eV": {"rev-vdW-DF2": 3.09, "r²SCAN+rVV10": 3.41, "optB88-vdW": 2.96, "RPBE": 3.6}, "in_rev-vdW-DF2": {"copies_by_their_bonds": {"C to 2 Sc; C to 2 Sc and 1 Si": 2, "C to 1 Sc; C to 2 Sc": 1}, "bonds_to_the_slab_Å": {"C–Sc": "2.30 to 2.58", "C–Si": "1.92 to 1.93"}, "to_the_nearest_other_copy_Å": "3.81 to 4.26", "mean_bader_charge_e": -1.53, "work_function_eV": 3.68, "largest_move_of_a_slab_atom_Å": 0.44, "the_last_copy_is_bonded": "C to 2 Sc; C to 2 Sc and 1 Si", "the_last_copy's_wavenumbers_cm-1": "180 198 268 378 463 547 949 1195 2934", "structure_Å": "C 6.76 10.13 1.89; C 6.10 9.36 2.61; H 5.61 8.75 3.35; C 0.70 0.98 1.06; C 1.36 -0.06 1.70; H 1.50 -0.05 2.79; C 5.30 5.98 1.05; C 6.37 5.37 1.70; H 6.37 5.23 2.79"}}, {"copies": 5, "per_nm²": 4.3, "each_further_copy_eV": {"rev-vdW-DF2": 3.51, "r²SCAN+rVV10": 3.84, "optB88-vdW": 3.3, "RPBE": 3.97, "range": "0.67 eV, 18% of their mean size (0.54 eV without RPBE)", "signs": "agree"}, "mean_of_all_copies_eV": {"rev-vdW-DF2": 3.26, "r²SCAN+rVV10": 3.58, "optB88-vdW": 3.09, "RPBE": 3.75}, "in_rev-vdW-DF2": {"copies_by_their_bonds": {"C to 1 Sc; C to 2 Sc": 4, "C to 2 Sc; C to 2 Sc and 1 Si": 1}, "bonds_to_the_slab_Å": {"C–Sc": "2.26 to 2.62", "C–Si": "1.94"}, "to_the_nearest_other_copy_Å": "3.05 to 3.88", "mean_bader_charge_e": -0.96, "work_function_eV": 3.88, "largest_move_of_a_slab_atom_Å": 0.41, "the_last_copy_is_bonded": "C to 2 Sc; C to 2 Sc and 1 Si", "the_last_copy's_wavenumbers_cm-1": "163 212 271 356 440 682 980 1249 2906", "structure_Å": "C 1.50 4.69 1.86; C 2.06 5.47 2.65; H 2.45 6.10 3.43; C 4.72 2.08 1.85; C 4.16 1.36 2.70; H 3.77 0.83 3.55; C 9.42 7.33 1.85; C 10.06 8.02 2.65; H 10.55 8.54 3.46; C 6.45 10.00 1.86; C 7.13 10.73 2.61; H 7.63 11.29 3.38; C 2.58 8.39 1.11; C 2.07 9.47 1.80; H 1.98 9.40 2.90"}}, {"copies": 6, "per_nm²": 5.2, "each_further_copy_eV": {"rev-vdW-DF2": 3.57, "r²SCAN+rVV10": 3.95, "optB88-vdW": 3.38, "RPBE": 4.12, "range": "0.74 eV, 20% of their mean size (0.57 eV without RPBE)", "signs": "agree"}, "mean_of_all_copies_eV": {"rev-vdW-DF2": 3.31, "r²SCAN+rVV10": 3.64, "optB88-vdW": 3.14, "RPBE": 3.81}, "in_rev-vdW-DF2": {"copies_by_their_bonds": {"C to 1 Sc; C to 2 Sc": 5, "C to 2 Sc; C to 3 Sc and 1 Si": 1}, "bonds_to_the_slab_Å": {"C–Sc": "2.27 to 2.78", "C–Si": "1.91"}, "to_the_nearest_other_copy_Å": "2.98 to 3.45", "mean_bader_charge_e": -0.92, "work_function_eV": 4.01, "largest_move_of_a_slab_atom_Å": 0.43, "the_last_copy_is_bonded": "C to 2 Sc; C to 3 Sc and 1 Si", "the_last_copy's_wavenumbers_cm-1": "159 188 226 364 456 651 946 1251 2940", "structure_Å": "C 4.58 2.09 1.89; C 3.87 1.39 2.62; H 3.30 0.87 3.37; C -1.37 7.42 1.88; C -0.77 8.21 2.63; H -0.35 8.84 3.39; C 6.98 4.57 1.94; C 7.61 5.24 2.78; H 8.09 5.76 3.59; C 1.73 4.77 1.86; C 1.13 4.07 2.70; H 0.69 3.57 3.54; C 6.50 10.03 1.86; C 7.10 10.75 2.68; H 7.52 11.31 3.49; C 0.64 0.43 1.08; C -0.06 1.37 1.80; H -0.12 1.32 2.90"}}, {"copies": 7, "per_nm²": 6.0, "each_further_copy_eV": {"rev-vdW-DF2": 3.57, "r²SCAN+rVV10": 3.94, "optB88-vdW": 3.39, "RPBE": 4.15, "range": "0.76 eV, 20% of their mean size (0.55 eV without RPBE)", "signs": "agree"}, "mean_of_all_copies_eV": {"rev-vdW-DF2": 3.35, "r²SCAN+rVV10": 3.69, "optB88-vdW": 3.18, "RPBE": 3.86}, "in_rev-vdW-DF2": {"copies_by_their_bonds": {"C to 1 Sc; C to 2 Sc": 6, "C to 2 Sc; C to 3 Sc and 1 Si": 1}, "bonds_to_the_slab_Å": {"C–Sc": "2.28 to 2.77", "C–Si": "1.91"}, "to_the_nearest_other_copy_Å": "2.95 to 3.46", "mean_bader_charge_e": -0.88, "work_function_eV": 4.07, "largest_move_of_a_slab_atom_Å": 0.42, "the_last_copy_is_bonded": "C to 1 Sc; C to 2 Sc", "the_last_copy's_wavenumbers_cm-1": "82 186 237 250 305 566 633 1867 3303", "structure_Å": "C 4.02 7.33 1.91; C 4.66 7.97 2.76; H 5.18 8.46 3.56; C 1.52 4.51 1.89; C 2.11 5.19 2.74; H 2.56 5.71 3.56; C 7.44 -0.70 1.88; C 8.08 0.00 2.68; H 8.54 0.53 3.49; C 4.54 2.09 1.89; C 3.81 1.42 2.64; H 3.21 0.95 3.39; C 0.87 0.68 1.08; C -0.12 1.32 1.78; H -0.06 1.45 2.88; C 7.15 4.80 1.93; C 6.52 4.14 2.78; H 6.03 3.63 3.59; C 9.45 7.39 1.90; C 10.09 8.16 2.63; H 10.57 8.76 3.38"}}, {"copies": 8, "per_nm²": 6.9, "each_further_copy_eV": {"rev-vdW-DF2": 3.84, "r²SCAN+rVV10": 4.2, "optB88-vdW": 3.74, "RPBE": 4.76, "range": "1.02 eV, 25% of their mean size (0.46 eV without RPBE)", "signs": "agree"}, "mean_of_all_copies_eV": {"rev-vdW-DF2": 3.41, "r²SCAN+rVV10": 3.75, "optB88-vdW": 3.25, "RPBE": 3.97}, "in_rev-vdW-DF2": {"copies_by_their_bonds": {"C to 1 Sc; C to 2 Sc": 6, "C to 2 Sc; C to 2 Sc and 1 Si": 2}, "bonds_to_the_slab_Å": {"C–Sc": "2.26 to 2.70", "C–Si": "1.81 to 2.01"}, "to_the_nearest_other_copy_Å": "2.73 to 2.96", "mean_bader_charge_e": -0.92, "work_function_eV": 3.93, "largest_move_of_a_slab_atom_Å": 0.61, "the_last_copy_is_bonded": "C to 1 Sc; C to 2 Sc", "the_last_copy's_wavenumbers_cm-1": "70 227 251 281 345 605 664 1870 3335", "structure_Å": "C 6.70 10.17 1.84; C 6.13 9.50 2.72; H 5.69 8.99 3.56; C 6.04 5.38 1.02; C 6.93 5.19 1.95; H 6.94 4.69 2.92; C 1.60 4.77 1.90; C 0.88 4.12 2.67; H 0.30 3.63 3.44; C 9.62 7.47 1.86; C 9.00 6.79 2.71; H 8.63 6.36 3.62; C 4.61 1.97 2.00; C 3.94 1.38 2.86; H 3.42 0.92 3.67; C 9.02 2.91 1.17; C 7.86 2.50 1.74; H 7.84 2.11 2.78; C 4.09 7.56 1.87; C 3.44 6.93 2.71; H 2.93 6.46 3.53; C 1.21 10.16 1.91; C 0.61 9.49 2.76; H 0.16 8.96 3.59"}}, {"copies": 9, "per_nm²": 7.7, "mean_of_all_copies_eV": {"rev-vdW-DF2": 3.43, "r²SCAN+rVV10": 3.77, "optB88-vdW": 3.31, "RPBE": 4.14}, "in_rev-vdW-DF2": {"copies_by_their_bonds": {"C to 1 Sc; C to 2 Sc and 1 Si": 2, "C to 1 Sc; C to 2 Sc": 2, "C to 2 Sc and 1 Si; C to 3 Sc and 1 Si": 2, "C to 3 Sc; C to 3 Sc and 1 Si": 1, "C to 2 Sc; C to 4 Sc and 1 Si": 1, "C to 2 Sc and 1 Si; C to 2 Sc and 2 Si": 1}, "bonds_to_the_slab_Å": {"C–Sc": "2.17 to 2.69", "C–Si": "1.80 to 1.95"}, "to_the_nearest_other_copy_Å": "2.85 to 3.26", "mean_bader_charge_e": -1.79, "work_function_eV": 4.01, "largest_move_of_a_slab_atom_Å": 0.91, "the_last_copy_is_bonded": "C to 2 Sc and 1 Si; C to 3 Sc and 1 Si", "the_last_copy's_wavenumbers_cm-1": "328 418 471 505 526 600 1055 1239 2879", "structure_Å": "C 4.29 2.55 1.43; C 3.93 1.70 2.34; H 4.23 1.54 3.38; C 1.63 7.68 1.10; C 2.07 7.01 2.16; H 1.53 6.86 3.11; C 9.47 7.29 2.08; C 9.03 6.43 2.86; H 8.69 5.75 3.62; C 8.55 2.81 0.94; C 7.38 1.98 1.25; H 7.15 1.64 2.27; C 0.51 1.09 1.07; C 0.62 -0.10 1.82; H 0.57 0.01 2.92; C 5.70 6.48 1.06; C 6.33 5.61 1.95; H 6.38 5.86 3.02; C 4.24 10.70 -0.28; C 3.57 9.84 0.67; H 3.69 9.93 1.76; C 6.92 9.88 2.03; C 6.16 9.18 2.72; H 5.59 8.58 3.40; C 1.36 4.90 -0.23; C 2.07 4.22 0.79; H 1.91 4.25 1.89"}}, {"copies": 10, "per_nm²": 8.6, "mean_of_all_copies_eV": {"rev-vdW-DF2": 3.59, "r²SCAN+rVV10": 3.93, "optB88-vdW": 3.45, "RPBE": 4.27}, "in_rev-vdW-DF2": {"copies_by_their_bonds": {"C to 1 Sc; C to 2 Sc": 4, "C to 2 Sc; C to 3 Sc and 1 Si": 2, "C to 2 Sc and 1 Si; C to 3 Sc and 1 Si": 2, "C to 1 Sc; C to 2 Sc and 1 Si": 1, "C to 3 Sc; C to 3 Sc and 1 Si": 1}, "bonds_to_the_slab_Å": {"C–Sc": "2.18 to 2.72", "C–Si": "1.79 to 2.00"}, "to_the_nearest_other_copy_Å": "2.70 to 3.22", "mean_bader_charge_e": -1.42, "work_function_eV": 3.73, "largest_move_of_a_slab_atom_Å": 1.23, "the_last_copy_is_bonded": "C to 2 Sc and 1 Si; C to 3 Sc and 1 Si", "the_last_copy's_wavenumbers_cm-1": "246 377 396 467 513 591 1033 1228 2895", "structure_Å": "C 5.39 5.24 1.09; C 6.25 5.00 2.10; H 5.93 4.62 3.08; C 1.70 8.03 1.08; C 1.12 7.64 2.11; H 0.65 7.26 2.99; C 7.07 10.19 2.00; C 6.61 9.42 2.87; H 6.28 8.84 3.71; C 1.59 4.82 2.12; C 0.74 4.26 2.82; H 0.08 3.80 3.53; C 8.98 3.21 1.07; C 7.77 2.81 1.67; H 7.80 2.67 2.78; C 0.48 1.20 1.07; C 0.35 -0.03 1.73; H 0.21 0.00 2.83; C 4.41 7.58 2.27; C 3.87 6.96 3.19; H 3.46 6.44 4.03; C 4.26 11.25 0.84; C 3.46 10.13 1.11; H 2.99 10.01 2.11; C 3.97 2.30 2.53; C 3.03 1.80 3.17; H 2.23 1.51 3.82; C 9.55 6.97 -0.11; C 8.69 7.70 0.76; H 8.75 7.83 1.86"}}, {"copies": 11, "per_nm²": 9.5, "mean_of_all_copies_eV": {"rev-vdW-DF2": 3.65, "r²SCAN+rVV10": 3.99, "optB88-vdW": 3.5, "RPBE": 4.32}, "in_rev-vdW-DF2": {"copies_by_their_bonds": {"C to 1 Sc; C to 2 Sc": 4, "C to 2 Sc; C to 3 Sc and 1 Si": 2, "C to 2 Sc and 1 Si; C to 3 Sc and 1 Si": 2, "C to 1 Sc; C to 2 Sc and 1 Si": 1, "C to 3 Sc; C to 3 Sc and 1 Si": 1, "C to 1 Sc": 1}, "bonds_to_the_slab_Å": {"C–Sc": "2.20 to 2.71", "C–Si": "1.80 to 1.98"}, "to_the_nearest_other_copy_Å": "2.72 to 3.16", "mean_bader_charge_e": -1.31, "work_function_eV": 4.08, "largest_move_of_a_slab_atom_Å": 1.54, "the_last_copy_is_bonded": "C to 1 Sc", "the_last_copy's_wavenumbers_cm-1": "83 90 206 223 306 631 651 1944 3330", "structure_Å": "C 5.33 5.19 1.09; C 6.01 4.79 2.15; H 5.61 4.40 3.10; C 1.64 8.03 1.08; C 0.93 7.47 1.94; H 0.29 6.99 2.67; C 7.07 10.10 1.95; C 6.67 9.29 2.81; H 6.41 8.66 3.64; C 1.70 4.76 2.06; C 0.88 4.17 2.80; H 0.19 3.78 3.52; C 9.04 3.09 1.11; C 7.85 2.63 1.71; H 7.91 2.40 2.80; C 0.52 1.05 1.05; C 0.26 -0.09 1.80; H 0.15 0.00 2.89; C 4.36 7.55 2.21; C 3.79 6.96 3.13; H 3.33 6.46 3.96; C 4.30 11.16 0.85; C 3.45 10.07 1.11; H 3.01 9.94 2.12; C 4.00 2.17 2.53; C 3.03 1.70 3.15; H 2.21 1.42 3.78; C 9.47 6.91 -0.16; C 8.63 7.67 0.66; H 8.54 7.68 1.76; C 8.90 5.82 3.20; C 9.28 6.20 4.31; H 9.59 6.52 5.28"}}], "denser_layers": "With 12 copies PET-MAD's relaxations left no such layer: two copies came within bonding distance (19 starts); one of the slab's atoms left its site (13 starts). DFT didn't try that count. So the last row is where the search ended, and a real layer may saturate before or after it.", "unevenness": "In rev-vdW-DF2 these counts lie above patches of a thinner and a denser layer: 10 (0.41 eV a cell). Either the copies gather into islands, or the denser layer rebuilds the face, or the cell or the search missed a lower arrangement.", "lower_structures": ["In rev-vdW-DF2, with 10 in the cell, a start in which two copies came within bonding distance ended 2.26 eV a cell lower, so that layer is at best metastable.", "In rev-vdW-DF2, with 11 in the cell, a start in which one of the slab's atoms left its site ended 0.97 eV a cell lower, so that layer is at best metastable."], "whether_the_methods_agree_on_further_copies": {"margin_eV": 0.05, "on_each_member's_sign": {"agree": 7, "disagree": 0}, "on_each_pair's_order": {"agree": 20, "disagree": 0, "too_close_to_tell": 1}}, "doubts": ["Some of these results are doubtful; see the notes after them."], "notes_on_the_results": {"doubts": ["With 9, 10, 11 in the cell, atoms of the slab move by up to 1.5 Å, which the listed structures don't show. So those energies include a lifting of atoms or a rebuilding of the face, which wasn't searched for itself. They can lie several eV a cell above the lowest, so no further copy's energy is listed between such a row and the next."]}, "run_times": ["a search for a fragment's layers with the learned potential PET-MAD (112 atoms): 3,989 s on 16 vCPUs (AMD EPYC).", "anneals by molecular dynamics, and relaxations with a learned potential, and not DFT, 10 runs (67 to 97 atoms): 96 to 132 s each on one shared H100.", "relaxations with a learned potential, and not DFT, 10 runs (67 to 97 atoms): 1 to 2 s each on one shared H100.", "rev-vdW-DF2 relaxation of a slab in our DFT code, 42 runs (64 to 97 atoms): 40 to 852 s each on 16 vCPUs (AMD EPYC, Intel Xeon).", "rev-vdW-DF2 single point on a slab in our DFT code, with a search for lower electronic states, 12 runs (64 to 97 atoms): 44 to 942 s each on 16 vCPUs (AMD EPYC, Intel Xeon).", "r²SCAN+rVV10 single point on a slab in our DFT code, with a search for lower electronic states, 11 runs (64 to 97 atoms): 109 to 446 s each on 16 vCPUs (AMD EPYC, Intel Xeon).", "optB88-vdW single point on a slab in our DFT code, with a search for lower electronic states, 11 runs (64 to 97 atoms): 41 to 153 s each on 16 vCPUs (AMD EPYC, Intel Xeon).", "RPBE single point on a slab in our DFT code, with a search for lower electronic states, 11 runs (64 to 97 atoms): 36 to 186 s each on 16 vCPUs (AMD EPYC, Intel Xeon).", "rev-vdW-DF2 force constants of an adsorbate by finite differences in our DFT code, 10 runs (67 to 97 atoms): 209 to 792 s each on 16 vCPUs (AMD EPYC, Intel Xeon)."]}